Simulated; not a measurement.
{"formula": "CaTaRh2", "space_group": "P4/mmm", "property": "surface energy and work function", "of": {"face": "(1 0 0)", "termination": "half a plane of Rh, with CaTa at 1.58 Å beneath it as cut"}, "method": {"name": "r²SCAN on a slab", "program": "dft", "known_error": "In our r²SCAN tests, work functions were 0.2 eV too low on average and up to 0.7 (37 faces of 16 crystals), and five elements' mean surface energies within 21% of measurement; compounds' are untested."}, "notes": ["The surface stress is rough: in our test on one face of a metal, it went from 0.8 to 1.9 N/m with the mesh and the thickness.", "The cut leaves half of one plane on each side, and a face that ends in a whole plane can have very different values.", "The slab is bare and stoichiometric. A learned potential (PET-OMat) chose its cut and starting positions, from which r²SCAN relaxed it. A reconstruction may have been missed, and no other thickness was tried.", "The values leave out spin–orbit coupling."], "structure": {"cell": {"a": 3.157, "c": 7.345}, "sites": [["Ca", "1a", 0, 0, 0], ["Ta", "1b", 0, 0, 0.5], ["Rh", "2h", 0.5, 0.5, 0.3012]], "relaxed_in": "r²SCAN", "starting_structure": "a calculated one from the Alexandria database", "slab": {"atoms": 20, "thickness_A": 15.8, "surface_cell": {"a": 3.16, "b": 7.34, "gamma": 90.0}}}, "values": {"surface_energy_J_per_m2": 1.74, "work_function_eV": 3.69, "tensile_surface_stress_averaged_over_directions_N_per_m": 0.9, "outer_atoms_move_out_from_slab_middle_A": {"Rh": -0.26}}, "ground_state": {"method": "r²SCAN", "program": "dft", "energy_above_hull_meV_per_atom": 0, "magnetic_order": "none"}, "notes_on_the_results": {"notes": ["The cut breaks 17.3 Ca–Rh (3.14 Å), 17.3 Ta–Rh (2.67 Å), 12.9 Rh–Rh (2.92 to 3.16 Å), 4.3 Ca–Ca (3.16 Å) and 4.3 Ta–Ta (3.16 Å) bonds per nm², for the two new faces together.", "Another cut of this face gives 1.98 J/m², as the mean of its two sides."]}, "run_times": {"this_property": ["The learned potential PET-OMat, first guess at the structure, which DFT may not use (4 atoms): 11 s on 4 vCPUs (AMD EPYC).", "The learned potential PET-OMat, screening and relaxations of candidate slabs, 3 runs (at most 112 atoms): from 28 s (1 face) to 1.8 min (13 faces) on 16 vCPUs, summing to 2.7 min.", "r²SCAN relaxation in a fixed cell (16 atoms, 81 k-points, cell with vacuum, 5 steps): 56 s on 4 vCPUs (Intel Xeon 6975P-C).", "r²SCAN relaxation in a fixed cell, 3 runs (cell with vacuum): from 31 s (20 atoms, 60 k-points, 5 steps) to 70 s (28 atoms, 48 k-points, 5 steps) on 16 vCPUs (Intel Xeon), summing to 2.5 min.", "r²SCAN single point, 4 runs: from 33 s (8 atoms, 1,521 k-points) to 50 s (4 atoms, 3,024 k-points) on 4 vCPUs (Intel Xeon), summing to 2.7 min.", "r²SCAN single point, 3 runs (cell with vacuum): from 43 s (20 atoms, 144 k-points) to 2.3 min (28 atoms, 108 k-points) on 16 vCPUs (Intel Xeon), summing to 3.9 min.", "Together these used 2.7 vCPU-hours.", "These runs were for 4 cuts of its faces together."]}}